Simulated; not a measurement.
{"formula": "Sr11Al4Sn3", "space_group": "Fm-3m", "property": "a calculation that gave no result", "of": {"calculation": "the vibrations' shifts with pressure"}, "method": {"name": "the vibrations' shifts with pressure, for the crystal as relaxed in r²SCAN", "program": "dft"}, "caution": "The crystal's structure or ground state is in some doubt; see the notes after the results.", "structure": {"cell": {"a": 17.402}, "sites": [["Sr", "4a", 0, 0, 0], ["Sr", "4b", 0.5, 0.5, 0.5], ["Sr", "32f", 0.3711, 0.3711, 0.3711], ["Sr", "48h", 0, 0.1661, 0.1661], ["Al", "32f", 0.1949, 0.1949, 0.1949], ["Sn", "24e", 0.2834, 0, 0]], "relaxed_in": "r²SCAN", "starting_structure": "a calculated one from the Materials Project"}, "ground_state": {"method": "r²SCAN", "program": "dft", "energy_above_hull_meV_per_atom": 11, "magnetic_order": "ferromagnetic", "kind_of_order_is_decided_in_this_method": false}, "notes_on_the_results": {"notes": ["The force constants of the relaxed, squeezed and stretched cells couldn't all be had. The electrons settled in another magnetic state.", "The remaining notes are on the crystal's structure and ground state.", "The magnetic order is undecided, since the lowest states are too close to rank with confidence. DFT often gives a metal weak moments that the real one lacks, so this one's may not be real.", "A distortion to a lower symmetry strains the crystal by up to 0.3% and shifts atoms by up to 0.05 Å, which is averaged out in the structure that is given."]}, "run_times": {"this_calculation": ["r²SCAN relaxation in a fixed cell, 5 runs (72 atoms, 32 k-points, spin-polarised): from 2.5 min (1 step) to 5.8 min (4 steps) on 16 vCPUs (AMD EPYC), summing to 22 min.", "r²SCAN finite-difference Γ-point phonons with their ground state (72 atoms, 32 k-points, spin-polarised): 5.8 h on 32 vCPUs (AMD EPYC).", "Together these used 193 vCPU-hours."]}}